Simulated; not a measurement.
{"formula": "TlSe", "space_group": "I4/mcm", "property": "relaxed structure and ground state", "method": {"name": "optB88-vdW", "program": "VASP 6.6.1", "in_general": "The crystal is relaxed with density functional theory in VASP, a plane-wave PAW code, using optB88-vdW, a nonlocal van der Waals functional, with spin. DFT starts from a learned potential's guess (PET-MAD or PET-OMat) where that lies near the starting structure, and from the starting structure too where the guess goes far. A few collinear magnetic orders are tried wherever a moment survives, and the relaxation keeps the starting symmetry unless such an order lowers it. All this is at 0 K, for perfectly ordered crystals, without zero-point energy, spin–orbit coupling or a Hubbard U. VASP gives the energies, forces and stresses, and our own optimiser moves the atoms and the cell, with the stress corrected for the finite cutoff."}, "values": {"volume_Å3_per_atom": 29.38, "density_g_per_cm3": 8.01, "formation_energy_eV_per_atom": -0.278, "band_gap_eV": 0.0, "magnetic_order": "none"}, "structure": {"cell": {"a": 8.119, "c": 7.132}, "sites": [["Tl", "4a", 0, 0, 0.25], ["Tl", "4b", 0, 0.5, 0.25], ["Se", "8h", 0.182, 0.682, 0]], "relaxed_in": "optB88-vdW", "starting_structure": "a measured one from the Crystallography Open Database", "before_relaxation": {"space_group": "I4/mcm", "cell": {"a": 8.02, "c": 6.971}, "sites": [["Tl", "4a", 0, 0, 0.25], ["Tl", "4b", 0, 0.5, 0.25], ["Se", "8h", 0.1784, 0.6784, 0]]}}, "measured": ["Measured at an unlisted temperature: a = 8.020 Å and c = 6.971 Å (Bradtmöller et al., Zeitschrift für anorganische und allgemeine Chemie 620, 1073, 1994; COD 1523293). The relaxed volume is 4.8% larger. In the measured cell, the relaxed fractional coordinates put every atom within 0.05 Å of its measured place."], "notes_on_the_results": {"notes": ["Relaxed TlSe: space group I4/mcm, 8 atoms in the primitive cell, 29.38 Å³ per atom, 8.01 g/cm³", "Neighbours: Tl1 has 8 Se at 3.47 Å and 2 Tl at 3.57 Å. Tl2 has 4 Se at 2.75 Å [TlSe₄ tetrahedron, angles 99 to 115°]. Se has 6 Tl (2 at 2.75 and 4 at 3.47 Å, the nearest two 81° apart).", "Formation energy: −0.278 eV per atom, from hcp Tl (space group P6_3/mmc) and trigonal Se (space group P3_121).", "Magnetism: no moments survive from a start with parallel spins.", "Band gap (optB88-vdW): none, as the valence and conduction bands overlap, by at least 0.09 eV. The density of states at the Fermi level, averaged over about 0.1 eV, is 0.03 per eV per atom."]}, "run_times": {"this_calculation": ["VASP, optB88-vdW single point (8 atoms, 3×3×3 k-mesh, spin-polarised, light settings): 34 s on 16 vCPUs (AMD EPYC).", "The learned potential PET-OMat, finite-difference Hessian to precondition DFT's relaxation, 2 runs (8 atoms): 8 to 10 s each on 4 vCPUs (AMD EPYC).", "VASP, optB88-vdW relaxation, 2 runs (8 atoms): 1.8 min (45 k-points, 4 steps) and 1.9 min (5×5×5 k-mesh, 3 steps) on 16 vCPUs (AMD EPYC).", "VASP, optB88-vdW single point with band energies (8 atoms, 5×5×5 k-mesh, bands at 255 k-points): 2.4 min on 16 vCPUs (AMD EPYC).", "Together these used 1.8 vCPU-hours."]}}